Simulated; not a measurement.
{"formula": "Y2Mn4Zn3C3", "space_group": "C2/c", "property": "electric field gradients and quadrupole couplings", "method": {"name": "r²SCAN", "program": "dft", "known_error": "In our tests on 74 crystals, none a known magnet or with a U, 83 quadrupole couplings lay typically 10% from the measured ones, but small ones can be far off, and in four salts with nearly degenerate d orbitals Fe's Mössbauer splittings were mostly 1.6 to 3 times too large."}, "notes": ["The gradients are for atoms at rest. Vzz is the tensor's principal value of largest size. A coupling is the size of eQVzz/h, for the isotope's tabulated quadrupole moment Q (Stone, IAEA, INDC(NDS)-0833, 2021). A site's number counts its element's sites in the structure's order.", "The gradients are those of the magnetic state, whose order, uneven filling of the orbitals or slight distortion can give a site a gradient or an asymmetry that the structure's symmetry forbids. Where it makes a site's atoms differ, the largest is given. An NQR line leaves out the hyperfine field of that order, which would split it.", "The remaining notes are on the crystal's structure and ground state.", "r²SCAN can give a metal moments that are too large, or that the real one lacks, and can choose the wrong order."], "caution": "Some of these results are doubtful; see the notes after them.", "structure": {"cell": {"a": 9.343, "b": 5.366, "c": 13.442, "beta": 102.39}, "sites": [["Y", "8f", 0.0413, 0.0778, 0.8833], ["Mn", "8f", 0.1111, 0.4108, 0.0755], ["Mn", "8f", 0.2276, 0.425, 0.4244], ["Zn", "4e", 0, 0.4274, 0.25], ["Zn", "8f", 0.2478, 0.1677, 0.251], ["C", "4c", 0.25, 0.25, 0], ["C", "8f", 0.0914, 0.2751, 0.4998]], "relaxed_in": "r²SCAN", "starting_structure": "a calculated one from the Open Quantum Materials Database"}, "values": {"sites": {"Y": {"Vzz_1e21_V_per_m2": -1.96, "asymmetry": 0.96}, "Mn1": {"Vzz_1e21_V_per_m2": 2.48, "asymmetry": 0.55, "Vzz_axis": "at 72° to its shortest bond (to C)", "isotope": "55Mn", "quadrupole_coupling_size_MHz": 19.8, "highest_NQR_line_MHz": 5.64}, "Mn2": {"Vzz_1e21_V_per_m2": 2.57, "asymmetry": 0.6, "Vzz_axis": "at 69° to its shortest bond (to C)", "isotope": "55Mn", "quadrupole_coupling_size_MHz": 20.5, "highest_NQR_line_MHz": 5.79}, "Zn1": {"Vzz_1e21_V_per_m2": -1.05, "asymmetry": 0.18, "isotope": "67Zn", "quadrupole_coupling_size_MHz": 3.08, "highest_NQR_line_MHz": 0.919}, "Zn2": {"Vzz_1e21_V_per_m2": -1.13, "asymmetry": 0.65, "isotope": "67Zn", "quadrupole_coupling_size_MHz": 3.34, "highest_NQR_line_MHz": 0.936}, "C1": {"Vzz_1e21_V_per_m2": 0.93, "asymmetry": 0.83}, "C2": {"Vzz_1e21_V_per_m2": 0.71, "asymmetry": 0.66}}}, "ground_state": {"method": "r²SCAN", "program": "dft", "energy_above_hull_meV_per_atom": 17, "magnetic_order": "antiferromagnetic"}, "notes_on_the_results": {"notes": ["By Löwdin's projections, Mn1's d orbitals hold 5.66 electrons, and dxy + dx²−y² − (dxz + dyz)/2 − dz² is +0.03, with z along the axis of Vzz; Mn2's d orbitals hold 5.66 electrons, and dxy + dx²−y² − (dxz + dyz)/2 − dz² is +0.03, with z along the axis of Vzz. These counts move charge from anions to cations, so they compare only between sites with like neighbours, and to about 0.03 electron. A positive imbalance makes Vzz more positive, but uneven p orbitals, which aren't counted, often outweigh it.", "At Y, Zn1, Zn2, C1 and C2, a coarser mesh of k-points may change the gradient by up to a quarter, or by 0.04 × 10²¹ V/m² where it is small.", "Where the asymmetry is near 1, Vzz's sign and axis say little."]}, "run_times": {"this_property": ["r²SCAN single point with electric field gradients, 2 runs (24 atoms, spin-polarised): 2.0 min (288 k-points) and 2.9 min (576 k-points) on 16 vCPUs (AMD EPYC).", "r²SCAN single point (24 atoms, 288 k-points, spin-polarised): 1.9 min on 16 vCPUs (AMD EPYC).", "Together these used 1.8 vCPU-hours."]}}